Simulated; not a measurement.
{"formula": "CaAg5SbO6", "space_group": "P-31c", "property": "band gap under pressure", "method": {"name": "r²SCAN, from cells of slightly less and more volume with the shape and atoms relaxed, at 0 K", "program": "dft", "known_error": "In our tests of r²SCAN on nine mostly stiff crystals without moments, the gap's dE/d ln V was on average 1.0 eV from the measured one and its dE/dP 7 meV per GPa, though a soft crystal's error per GPa can be many times that."}, "notes": ["The slopes leave out spin–orbit coupling, which can change them.", "The remaining notes are on the crystal's structure and ground state.", "r²SCAN puts Cu's and Ag's filled d levels too high, so such a compound's gap is typically 0.8 to 1.5 eV too narrow, and can close."], "values": {"gap_slope_with_pressure_meV_per_GPa": 15.9, "gap_slope_with_log_volume_eV": -1.76, "least_direct_gap_slope_with_log_volume_eV": -1.76, "hydrostatic_bulk_modulus_GPa": 111}, "structure": {"cell": {"a": 5.912, "c": 12.333}, "sites": [["Ag", "4e", 0, 0, 0.1196], ["Ag", "6g", 0.5, 0, 0], ["Ca", "2c", "1/3", "2/3", 0.25], ["Sb", "2d", "2/3", "1/3", 0.25], ["O", "12i", 0.0423, 0.3975, 0.6589]], "relaxed_in": "r²SCAN", "starting_structure": "a guess, made by putting other elements into another crystal's structure, and relaxing or resizing it with learned potentials"}, "ground_state": {"method": "r²SCAN", "program": "dft", "energy_above_hull_meV_per_atom": 0, "band_gap_eV": 0.61, "band_gap_with_spin_orbit_eV": 0.59, "magnetic_order": "none"}, "notes_on_the_results": {"notes": ["With 2% less and more volume (steps of 0.02 in ln V), and the shape and atoms relaxed, the pressure changes by +2.34 and −2.10 GPa, which is a bulk modulus of 111 GPa. Each 1% of volume changes a by 0.40% and c by 0.21%.", "The r²SCAN gap changes by +35 meV when squeezed and by −35 meV when stretched, so dE/d ln V is −1.76 eV and dE/dP is 15.9 meV per GPa.", "The gap stays direct, so the least direct gap has nearly the same slope."]}, "run_times": {"this_property": ["r²SCAN relaxation in a fixed cell, 5 runs (26 atoms, 147 k-points): from 14 s (2 steps) to 23 s (4 steps) on 16 vCPUs (AMD EPYC), summing to 92 s.", "r²SCAN single point with band energies, 3 runs (26 atoms, 75 k-points, bands at 30 k-points): 12 to 13 s each on 16 vCPUs (AMD EPYC), summing to 38 s.", "Together these used 35 vCPU-minutes."]}}